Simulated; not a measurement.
{"formula": "YNbON2", "space_group": "P1", "property": "spin–orbit splittings at the band edges", "method": {"name": "r²SCAN with spin–orbit coupling", "program": "dft", "known_error": "In our tests on 11 semiconductors with no atom heavier than tellurium, r²SCAN's split-off energies were typically 5% under the measured ones (in Carrier and Wei, arXiv:cond-mat/0403409), while its gaps are usually too narrow, and its spin splittings have had only one test against measurement (Sakano et al., arXiv:1205.3005)."}, "notes": ["The bands, and so the gap, were made self-consistent with spin–orbit coupling, with no atom moved.", "Coordinates of k are in the reciprocal axes of the conventional cell.", "The remaining notes are on the crystal's structure and ground state.", "The gap in r²SCAN is typically 20 to 30% too narrow, by our tests."], "structure": {"cell": {"a": 7.886, "b": 7.897, "c": 7.991, "alpha": 87.7, "beta": 89.93, "gamma": 89.83}, "sites": [["Y", "1a", 0, 0, 0], ["Y", "1a", 0.0062, 0.4929, 0.0077], ["Y", "1a", 0.0036, 0.9844, 0.5162], ["Y", "1a", 0.0112, 0.5124, 0.5017], ["Y", "1a", 0.4997, 0.4205, 0.4596], ["Y", "1a", 0.5087, 0.9437, 0.438], ["Y", "1a", 0.5046, 0.4349, 0.9483], ["Y", "1a", 0.5149, 0.9324, 0.9611], ["Nb", "1a", 0.2474, 0.2059, 0.2197], ["Nb", "1a", 0.2511, 0.2077, 0.7183], ["Nb", "1a", 0.2596, 0.734, 0.7208], ["Nb", "1a", 0.2701, 0.7162, 0.2128], ["Nb", "1a", 0.7411, 0.6977, 0.2235], ["Nb", "1a", 0.7415, 0.7132, 0.714], ["Nb", "1a", 0.7617, 0.2268, 0.7132], ["Nb", "1a", 0.774, 0.227, 0.2289], ["O", "1a", 0.0086, 0.7502, 0.1558], ["O", "1a", 0.0111, 0.6344, 0.7655], ["O", "1a", 0.1988, 0.4644, 0.2907], ["O", "1a", 0.3227, 0.4615, 0.6861], ["O", "1a", 0.5047, 0.2914, 0.2023], ["O", "1a", 0.507, 0.1783, 0.8147], ["O", "1a", 0.693, 0.9627, 0.1858], ["O", "1a", 0.8162, 0.9612, 0.7882], ["N", "1a", 0.0067, 0.1382, 0.268], ["N", "1a", 0.0072, 0.2536, 0.6691], ["N", "1a", 0.2, 0.7598, 0.489], ["N", "1a", 0.1975, 0.9636, 0.7862], ["N", "1a", 0.2072, 0.2701, 0.9896], ["N", "1a", 0.3096, 0.6563, 0.987], ["N", "1a", 0.3164, 0.9641, 0.1831], ["N", "1a", 0.3165, 0.1689, 0.4906], ["N", "1a", 0.5059, 0.6731, 0.3001], ["N", "1a", 0.5076, 0.7904, 0.6981], ["N", "1a", 0.6967, 0.1612, 0.4903], ["N", "1a", 0.6975, 0.4651, 0.684], ["N", "1a", 0.7081, 0.6666, 0.9863], ["N", "1a", 0.8049, 0.2582, 0.99], ["N", "1a", 0.8179, 0.4638, 0.2851], ["N", "1a", 0.8147, 0.7656, 0.4858]], "relaxed_in": "r²SCAN", "starting_structure": "a calculated one from the Open Quantum Materials Database"}, "values": {"r²SCAN_gap_without_the_coupling_eV": 1.64, "r²SCAN_gap_with_the_coupling_eV": 1.64, "valence_top_at": "zone-boundary point k = (0.5, 0, 0.5)", "conduction_bottom_at": "zone-boundary point k = (0, 0, 0.5)", "valence_spin_splitting_meV": 0, "valence_spin_splitting_coefficient_α_eV_Å": "under 0.05", "conduction_spin_splitting_meV": 0, "conduction_spin_splitting_coefficient_α_eV_Å": "under 0.05"}, "ground_state": {"method": "r²SCAN", "program": "dft", "energy_above_hull_meV_per_atom": 48, "magnetic_order": "none"}, "notes_on_the_results": {"notes": ["Without the coupling, neither edge is a threefold level that lies clear of the other bands, so no split-off energy is given.", "Spins at the valence edge: the band's two branches lie within 1 meV of each other. Near the zone-boundary point k = (0.5, 0, 0.5) they have no splitting that is linear in k, or one with a coefficient under 0.05 eV Å. The fit gives about 0.035, which is too small to be resolved here.", "Spins at the conduction edge: the band's two branches lie within 1 meV of each other. Near the zone-boundary point k = (0, 0, 0.5) they have no splitting that is linear in k, or one with a coefficient under 0.05 eV Å. The fit gives about 0.034, which is too small to be resolved here."]}, "run_times": {"this_property": ["r²SCAN+SOC single point with band energies (40 atoms, 16 k-points, with a search for the band edges over many further k-points): 3.4 min on 16 vCPUs (AMD EPYC)."]}}